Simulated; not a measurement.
{"formula": "MnF4", "space_group": "Cmce", "property": "relaxed structure and formation energy", "method": {"name": "r²SCAN+U+rVV10 (U = 1.7 eV on Mn)", "program": "dft", "known_error": "On oxides and halides with a U in our tests, it missed measured formation enthalpies by 0.03 eV per atom and volumes by 2% on average; but in 131 F-rich crystals, r²SCAN+rVV10, mostly without a U, made every volume smaller than the measured one, by 6% on average. Its competing phases and elements may have used any of our builds. Put on one zero, their energies agreed within 0.13 meV per atom in nine of ten, but about one magnetic run in fifty ended in another state."}, "notes": ["The hull is built from a list of measured and predicted phases of these elements, in the same method. Most of those were relaxed by a learned potential and then loosely by DFT, which in a few left the potential's cell as it was.", "The energies of the metals with a U, and of O₂, F₂ and Cl₂, each have a shift that is fitted to measured formation enthalpies.", "In our tests on fluorides of Cr and Co, the method favoured the metal's higher valence by about 0.2 eV per metal atom, which bears on the energy above the hull.", "A label such as F1 counts that element's sites, in the structure's order.", "The formation energy is relative to Mn's fitted energy and F₂'s fitted energy.", "In our tests on five chlorides and bromides, the gap in r²SCAN with a U was up to 1.5 eV too narrow. We have tested no fluoride, whose gap may be several eV too narrow.", "r²SCAN+U+rVV10 can choose the wrong magnetic order, or give one to a crystal that really has none."], "values": {"formation_energy_eV_per_atom": -2.38, "energy_above_hull_meV_per_atom": 55, "band_gap_eV": 1.48, "gap_is_direct": false, "least_direct_gap_eV": 1.66, "density_g_per_cm3": 3.9, "volume_Å3_per_atom": 11.15, "magnetic_order": "antiferromagnetic", "kind_of_order_is_decided_in_this_method": true, "net_moment_μB_per_formula_unit": 0.0, "dimensions_of_bonding": 2, "is_polar": false, "nearest_neighbours_Å": {"Mn–F": 1.73}, "neighbours": {"Mn": "6 F (2 at 1.73 and 4 at 1.87 Å) [MnF₆ octahedron]", "F1": "2 Mn at 1.87 Å (136° apart)", "F2": "1 Mn at 1.73 Å"}, "shortest_distances_of_other_pairs_Å": {"Mn–Mn": 3.46}, "lowest_mixture_of_other_formulas": [{"formula": "Mn2F7", "space_group": "P2_1", "share_of_atoms": 0.6, "formation_energy_eV_per_atom": -2.558, "structure_is_from": "the Materials Project"}, {"formula": "MnF5", "space_group": "Pbcm", "share_of_atoms": 0.4, "formation_energy_eV_per_atom": -1.971, "structure_is_by_analogy": true}], "energy_above_that_mixture_meV_per_atom": -57}, "measured": ["Measured on MnF4 (phase not stated): formation enthalpy -1108 kJ/mol (298 K)."], "structure": {"cell": {"a": 5.269, "b": 9.44, "c": 4.481}, "sites": [["Mn", "4a", 0, 0, 0], ["F", "8e", 0.25, 0.0749, 0.25], ["F", "8f", 0, 0.1564, 0.7977]], "relaxed_in": "r²SCAN+U+rVV10 (U = 1.7 eV on Mn)", "before_relaxation": {"source": "a calculated one from the Materials Project", "space_group": "P2_1/c", "cell": {"a": 5.36, "b": 4.602, "c": 5.248, "beta": 117.18}, "sites": [["Mn", "2a", 0, 0, 0], ["F", "4e", 0.138, 0.2258, 0.3327], ["F", "4e", 0.3197, 0.6811, 0.636]]}}, "notes_on_the_results": {"notes": ["DFT reaches this structure both by itself and after a learned potential has taken the relaxation's first steps. No distortion of lower symmetry was looked for, except any that an order of spins or orbitals brings, so the crystal may be unstable against one.", "The crystal's relaxation began in space group P2_1/c with 10 atoms in the primitive cell, and ended within 0.03 Å of the higher symmetry of space group Cmce.", "Through its 6 F, Mn shares corners with 4 Mn (Mn–F–Mn 136°).", "The strongest bonds, judged by their lengths, form layers, and the shortest contact between those is F–F at 2.85 Å.", "The crystal lies 55 meV per atom above another structure of this formula, one from the Materials Project in space group I4_1/a. That structure has a formation energy of −2.435 eV per atom and 11.4 Å³ per atom, and is listed with 40 atoms in its primitive cell. On its own mesh of k-points, that structure's gap is 2.6 eV in r²SCAN+U+rVV10 (a full calculation may find another magnetic order, and a gap that differs by about 1 eV). The Materials Project or the COD lists a sample in that space group.", "Occupations of the d shells' natural orbitals, out of 1 for each spin, with U = 1.7 eV on Mn: Mn, majority 0.99 × 3, 0.43, 0.33 and minority 0.32, 0.24, 0.19 × 2, 0.10.", "The band gap is indirect, from the zone-boundary point k = (0, 1, 0.5) to the zone-boundary point k = (0, 1, 0). The least direct gap lies at a point near k = (0.01, 0.78, 0.07). Here k is in the reciprocal axes of the conventional cell."]}, "run_times": {"relaxation_and_ground_state": ["The learned potential PET-OMat, first guess at the structure, which DFT may not use (10 atoms): 10 s on 4 vCPUs (AMD EPYC).", "r²SCAN+U+rVV10 single point, 3 runs (10 atoms): from 23 s (100 k-points, spin-polarised) to 24 s (192 k-points, light settings) on 4 vCPUs (Intel Xeon), summing to 71 s.", "r²SCAN+U+rVV10 single point, 13 runs (spin-polarised): from 6 s (10 atoms, 192 k-points, light settings) to 27 s (20 atoms, 96 k-points, light settings) on 16 vCPUs (Intel Xeon), summing to 3.0 min.", "r²SCAN+U+rVV10 relaxation, 10 runs (spin-polarised): from 12 s (10 atoms, 192 k-points, 2 steps) to 29 s (10 atoms, 96 k-points, 7 steps) on 16 vCPUs (Intel Xeon), summing to 3.0 min.", "r²SCAN+U+rVV10 single point with band energies, 3 runs (10 atoms, 336 k-points, spin-polarised): from 31 s (bands at 302 k-points) to 48 s (bands at 82 k-points) on 16 vCPUs (Intel Xeon), summing to 1.8 min.", "Together these used 2.2 vCPU-hours."]}}